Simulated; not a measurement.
{"formula": "ScZn2In", "space_group": "Cmcm", "property": "Bader charges", "method": {"name": "r²SCAN, with Bader's analysis of the density", "program": "our DFT code", "known_error": "In our tests on over 100 crystals, our DFT code's and VASP's mean charges of an element differed by 0.01 e in the median, and by about 0.3 e at most, in perchlorates, where our DFT code's match a calculation with all the electrons."}, "notes": ["A Bader charge is not an oxidation state: in a salt it's usually smaller, and in an alloy it also counts how the atoms share the space.", "Our own script averages the atoms' charges, and gives any maximum of the density on a bond between two like atoms of a non-metal or metalloid to those atoms.", "Electrons between the atoms, as in an electride, count as an atom's unless the density has a maximum there."], "values": {"mean_charges_e": {"Sc": 1.42, "Zn": -0.45, "In": -0.53}, "mean_basin_volumes_Å3": {"Sc": 12.0, "Zn": 18.3, "In": 24.1}}, "structure": {"cell": {"a": 6.017, "b": 10.604, "c": 4.556}, "sites": [["Sc", "4c", 0, 0.1683, 0.25], ["Zn", "8g", 0.2331, 0.9232, 0.25], ["In", "4c", 0, 0.6533, 0.25]], "relaxed_in": "r²SCAN", "starting_structure": "a calculated one from the Open Quantum Materials Database"}, "ground_state": {"method": "r²SCAN", "program": "our DFT code", "energy_above_hull_meV_per_atom": 56, "magnetic_order": "none"}, "run_times": {"this_property": ["Our DFT code, r²SCAN single point with Bader charges (8 atoms, 576 k-points): 23 s on 4 vCPUs (AMD EPYC)."]}}